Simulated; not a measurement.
{"formula": "Fe2IrSi", "space_group": "Immm", "property": "electric field gradients and quadrupole couplings", "method": {"name": "r²SCAN", "program": "dft", "known_error": "These runs use the DFT code's usual PAW data, as the ground state did."}, "notes": ["The gradients are for atoms at rest. Vzz is the tensor's principal value of largest size. A coupling is the size of eQVzz/h, for the isotope's tabulated quadrupole moment Q (Stone, IAEA, INDC(NDS)-0833, 2021).", "Spin–orbit coupling is left out, which can move the gradients at and beside Ir. In our tests it moved some heavy elements' by next to nothing, and Bi's in Bi₂Se₃ by over half.", "The gradients are those of the magnetic state, whose order, uneven filling of the orbitals or slight distortion can give a site a gradient or an asymmetry that the structure's symmetry forbids. Where it makes a site's atoms differ, the largest is given. An NQR line leaves out the hyperfine field of that order, which would split it.", "The remaining notes are on the crystal's structure and ground state.", "r²SCAN puts the magnetic metals Cr, Fe and Co too low in energy beside many of their compounds, so one that has been made can seem unstable, most of all where that element is among its competing phases.", "r²SCAN can give a metal moments that are too large, or that the real one lacks, and can choose the wrong order."], "caution": "Some of these results are doubtful; see the notes after them.", "values": {"sites": {"Fe": {"Vzz_1e21_V_per_m2": 4.34, "asymmetry": 0.0}, "Ir": {"Vzz_1e21_V_per_m2": -11.0, "asymmetry": 0.79, "Vzz_axis": "along c", "isotope": "191Ir", "quadrupole_coupling_size_MHz": 217, "highest_NQR_line_MHz": 119}, "Si": {"Vzz_1e21_V_per_m2": -2.16, "asymmetry": 0.59}}}, "structure": {"cell": {"a": 2.833, "b": 4.064, "c": 8.579}, "sites": [["Fe", "4i", 0, 0, 0.2595], ["Ir", "2b", 0, 0.5, 0.5], ["Si", "2d", 0.5, 0, 0.5]], "relaxed_in": "r²SCAN", "starting_structure": "a calculated one from the Alexandria database"}, "ground_state": {"method": "r²SCAN", "program": "dft", "energy_above_hull_meV_per_atom": 94, "magnetic_order": "ferromagnetic"}, "notes_on_the_results": {"notes": ["By Löwdin's projections in the DFT code, Ir's d orbitals hold 8.16 electrons, and dxy + dx²−y² − (dxz + dyz)/2 − dz² is −0.13, with z along the axis of Vzz. These counts move charge from anions to cations, so they compare only between sites with like neighbours, and to about 0.03 electron. A positive imbalance makes Vzz more positive, but uneven p orbitals, which aren't counted, often outweigh it.", "The gradient at Ir is less sure than the known error says.", "At Fe and Si, a coarser mesh of k-points may change the gradient by up to a quarter, or by 0.04 × 10²¹ V/m² where it is small.", "The remaining notes are on the crystal's structure and ground state.", "The crystal lies 94 meV per atom above another structure of this formula, one from our own calculations in space group P4/nmm."]}, "run_times": {"this_property": ["r²SCAN single point with electric field gradients (4 atoms, 19,773 k-points, spin-polarised): 2.0 min on 16 vCPUs (Intel Xeon).", "r²SCAN single point with electric field gradients on a coarser k-mesh as a check (4 atoms, 8,232 k-points, spin-polarised): 98 s on 16 vCPUs (Intel Xeon).", "r²SCAN single point (4 atoms, 4,320 k-points, spin-polarised): 35 s on 16 vCPUs (Intel Xeon).", "Together these used 68 vCPU-minutes."]}}